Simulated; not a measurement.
{"film": "amorphous In–Ga–Zn oxide (In:Ga:Zn = 4:2:3)", "defect": "an oxygen vacancy", "method": "Plane-wave PAW DFT in VASP 6.6.1, with the potentials In_d, Ga_d_GW, Zn, O and H, at 450 eV, in a periodic amorphous cell of about 72 metal atoms, made self-consistent at the one k-point (¼, ¼, ¼). Each run begins with a rough one in PBEsol, which in a charged cell gives a BRMIX warning, as it starts from neutral atoms. Every run is a single point at a structure that r²SCAN relaxed in our DFT code, in a cell that a learned potential had quenched. A defect's structure is a minimum from a search about one site. It needn't be the lowest there, nor its charge the stable one. The cell has one defect for about 100 O, and a uniform background cancels any charge. Its O are matched to the perfect film's by the least movement, which also names any vacant site, and a distance from the defect is from the nearest of that site and its H. r²SCAN and LAK are meta-GGAs, and HSE06 is a screened hybrid. A shift is a core electron's binding energy, as XPS sees it, less its element's mean in the perfect cell. An initial-state shift has no hole, and is that of the depth of r²SCAN's 1s level, for the metals too. A shift with the hole comes from the cost in total energy of taking an electron from one atom's O 1s, In 3d, Ga 2p or Zn 2p shell and out of the cell, while the valence electrons relax, without spin, and the atoms and the other core electrons are held. That cost less the 1s level's depth is set against its mean over eight O, or two atoms of that metal, drawn at random from the perfect cell, and the difference is added to the initial-state shift. A defect's cell is aligned with the perfect one on the levels of the half of the atoms that lie furthest from the defect. The atoms described are any hydroxyl's O, the nearest metal to any H on metal and, where electrons are trapped, the nearby metal or pair of metals whose spheres gain most s electrons in r²SCAN. Beside an H, those must also match the metals that hold the electrons in our DFT code. If that leaves no O or no metal, the most changed one is added, which is that within 4 Å whose 1s level the defect moves most, up or down. In, Ga and Zn count as bonded to O within 2.65, 2.35 and 2.5 Å, and to H within 2.45, 2.2 and 2.25, and H to O within 1.3.", "film's_making": "The film is modelled by 6 cubic, periodic and stoichiometric cells of 168 atoms, with no surface and no hydrogen of their own. A learned potential cooled each from a melt, at 10 K/ps from 1,900 to 700 K, at no pressure. 2 more of this film's cells were dropped for beginning to crystallise. r²SCAN relaxed the cells to zero pressure, though a cube keeps a shear stress of about 1 GPa, and aged them: it put a vacancy (neutral, and +2) or a proton at each O, or a hydride beside each metal atom, relaxed, undid that and relaxed again, and kept any form that was over 0.04 eV lower with no O–O or metal–metal bond. A wider search can still find lower ones. A sputtered or ALD film isn't made so, and its structure may differ.", "known_errors": "An initial-state shift can have the wrong sign beside a defect: in our first 450 or so defects, r²SCAN's hole added 0.4 to 1.0 eV at a hydroxyl, and took 0.3 to 1.0 eV from a metal with trapped electrons, 0.2 ± 0.1 from a hydride's metal and 0.1 ± 0.2 from an O beside a vacancy. Beside a charged defect that was alone, with no free carriers, the shifts would be roughly 0.2 eV higher for each positive charge and lower for each negative one, which can be 100% of them, and that isn't added. The few drawn atoms leave the zero of the shifts with a hole unsure by about 0.04 eV, or 8% of a shift of 0.5 eV. In five defects' cells, a cutoff of 600 eV or four k-points moved r²SCAN's shifts by at most 0.01 eV, or 2% of their mean size. Between gases, such shifts were within about 5% of those of PySCF with all electrons, though each metal had only two or three gases. No larger cell was tried, and no second code has repeated a film.", "lab_check": "Against hydroxyls' measured O 1s shifts in eight crystalline hydroxides and oxyhydroxides, r²SCAN's were 14% (0.16 eV) off on average, mostly too small, which passes our bar of 25%. LAK's and HSE06's were 12% off. In amorphous InGaZnO₄, ZnGa₂O₄ and ZnAl₂O₄, seven separations of O 1s from a metal's line, less the same in that metal's own oxide, were 92% (0.23 eV) off in r²SCAN, which misses that bar, though the sources themselves scatter by 0.1 to 0.3 eV. The shifts of metal–metal bonds in GaSe and InSe had the right sign and were 33% too small, but are too few for a test. No shift at a vacancy or a hydride was checked.", "series": "XPS shifts: oxygen vacancies in amorphous In–Ga–Zn oxide (In:Ga:Zn = 4:2:3)", "cell": {"name": "cell 4, site 132", "atoms_with_no_defect": "In32 Ga16 Zn24 O96", "side_Å": 12.96, "film's_density_g/cm³": 6.04}, "charge": "+2", "metals_about_the_vacant_site_in_the_perfect_film": "In2Zn2", "atoms_within_4_Å_of_the_defect_or_described_below,_by_their_numbers_in_this_cell,_xyz_in_Å": "the vacant site: 0.00 0.00 0.00; In 31: -0.24 -1.12 1.93; Zn 66: 2.22 0.36 0.43; Zn 63: -0.05 2.15 -0.97; O 100: -2.22 -0.35 -0.89; In 6: -0.86 -1.78 -1.48; O 140: 1.75 -1.32 1.35; O 104: 1.85 1.36 -1.17; O 117: 1.33 1.42 1.85; O 83: -0.09 -2.71 0.30; O 144: 0.95 -1.28 -2.38; O 114: -1.87 0.18 2.17; O 86: -1.86 2.58 -0.35; O 118: -0.47 1.56 -2.81; In 0: -3.00 1.28 0.79; In 2: 1.33 0.60 -3.15; Ga 44: 1.95 -3.10 0.72; Zn 53: -2.47 0.65 -2.77; Zn 69: 1.67 3.23 1.28; O 160: 0.55 3.86 -0.25", "atoms": [{"line": "O 1s of atom 104", "is": "the most changed O within 4 Å", "neighbours_(and_how_many_O_each_metal_has)": "Zn at 1.93 Å (4 O), Zn at 2.06 Å (4 O), Zn at 2.07 Å (4 O), In at 2.18 Å (5 O)", "from_the_defect_Å": 2.58, "in_the_perfect_film": "Zn at 1.93 Å (4 O), Zn at 1.96 Å (5 O), In at 2.12 Å (5 O), Zn at 2.32 Å (5 O)", "moved_from_there_Å": 0.23, "initial-state_shift_in_r²SCAN_eV": 0.29, "of_which_the_change_from_the_perfect_film_eV": 0.83, "shift_with_the_hole_eV": {"r²SCAN": 0.11, "LAK": 0.12, "HSE06": 0.11}}, {"line": "Zn 2p of atom 63", "is": "the most changed metal within 4 Å", "neighbours": "O at 1.95, 1.96, 1.97 and 2.07 Å; nearest metal Zn at 2.93 Å", "from_the_defect_Å": 2.36, "in_the_perfect_film": "O at 1.98, 2.02, 2.03, 2.04 and 2.32 Å; nearest metal Zn at 2.94 Å", "moved_from_there_Å": 0.41, "initial-state_shift_in_r²SCAN_eV": 0.41, "of_which_the_change_from_the_perfect_film_eV": 0.7, "shift_with_the_hole_eV": {"r²SCAN": 0.33, "LAK": 0.35, "HSE06": 0.34}}], "other_atoms_within_4_Å": {"columns": "the atom (and its neighbours), its distance from the defect in Å, its initial-state shift in r²SCAN, and the change in that from the perfect film, in eV", "rows": ["In 31 (5 O, was 6 O) 2.24 0.53 0.50", "Zn 66 (4 O, was 5 O) 2.29 0.13 0.66", "O 100 (In3Zn) 2.42 0.27 0.51", "In 6 (4 O, was 5 O) 2.47 0.32 0.47", "O 140 (In2GaZn) 2.57 0.16 0.58", "O 117 (InZn2) 2.69 -0.26 0.33", "O 83 (In3Ga) 2.73 0.29 0.44", "O 144 (In2Ga) 2.87 0.62 0.33", "O 114 (In3, was In4) 2.87 0.49 -0.11", "O 86 (In2Zn2) 3.20 -0.07 0.19", "O 118 (In2Zn2) 3.24 0.49 0.23", "In 0 (5 O) 3.36 0.14 -0.06", "In 2 (5 O) 3.47 0.20 0.24", "Ga 44 (5 O) 3.73 0.47 0.30", "Zn 53 (5 O) 3.77 0.04 0.15", "Zn 69 (4 O) 3.86 0.26 0.15", "O 160 (InZn3) 3.91 0.32 0.06"]}, "initial-state_shifts_in_r²SCAN_of_the_cell's_95_O": {"mean_change_from_the_perfect_film_of_the_10_within_4_Å_eV": 0.34, "greatest_eV": {"here": 0.96, "at_the_same_sites_in_the_perfect_film": 0.89}, "number_over_+0.8_eV": {"here": 2, "at_the_same_sites_in_the_perfect_film": 2}}, "rough_addition_to_the_shifts_beside_the_defect_if_it_were_alone,_with_no_background_or_free_carriers,_as_a_point_charge_in_the_film's_calculated_static_permittivity_eV": 0.39, "mean_seconds_for_one_hole_on_16_vCPUs,_with_the_last_two_starting_from_r²SCAN's_orbitals": {"the start in PBEsol": 258, "r²SCAN": 352, "LAK": 458, "HSE06": 2346}, "run_times": ["r²SCAN ground state, with core levels and field gradients, in VASP, 2 runs (167 to 168 atoms): 431 to 695 s each on 16 vCPUs (AMD EPYC).", "single points with a core hole in r²SCAN, then LAK, then HSE06, in VASP, 2 runs (167 atoms): 3,353 to 3,478 s each on 16 vCPUs (Intel Xeon).", "LAK ground state, with core levels and field gradients, in VASP (167 atoms): 1,011 s on 16 vCPUs (Intel Xeon).", "HSE06 ground state, with core levels and field gradients, in VASP (167 atoms): 4,175 s on 16 vCPUs (AMD EPYC)."]}